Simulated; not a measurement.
{"formula": "Sr3CaGa", "space_group": "P4_2/mnm", "property": "relaxed structure and formation energy", "method": {"name": "r²SCAN", "program": "dft", "known_error": "On alloys and other crystals with few anions or none in our tests, it missed measured formation enthalpies by 0.05 eV per atom and volumes by 1.5% on average. Its competing phases and elements may have used any of our builds. Put on one zero, their energies agreed within 0.13 meV per atom in nine of ten, but about one magnetic run in fifty ended in another state."}, "notes": ["A learned potential took the relaxation's first steps, and DFT finished it. No distortion of lower symmetry was looked for, except any that an order of spins or orbitals brings, so the crystal may be unstable against one.", "The hull is built from a list of measured and predicted phases of these elements, in the same method. Most of those were relaxed by a learned potential and then loosely by DFT, which in a few left the potential's cell as it was.", "The states at the Fermi level are averaged over about 0.1 eV.", "A label such as Sr1 counts that element's sites, in the structure's order.", "The formation energy is relative to fcc Sr (ferromagnetic in r²SCAN, unlike the real metal; the moments lower that metal by about 8 meV per Sr atom), fcc Ca and α-Ga.", "Our list of phases has no other structure of this formula, so none was compared."], "caution": "Some of these results are doubtful; see the notes after them.", "structure": {"cell": {"a": 13.34, "c": 4.857}, "sites": [["Sr", "4f", 0.1067, 0.1067, 0], ["Sr", "8i", 0.1786, 0.4906, 0], ["Ca", "4g", 0.1847, 0.8153, 0], ["Ga", "4f", 0.4312, 0.4312, 0]], "relaxed_in": "r²SCAN", "before_relaxation": {"source": "a calculated one from the Alexandria database", "space_group": "P4_2/mnm", "cell": {"a": 13.115, "c": 4.944}, "sites": [["Sr", "4f", 0.1112, 0.1112, 0], ["Sr", "8i", 0.1764, 0.4863, 0], ["Ca", "4g", 0.1873, 0.8127, 0], ["Ga", "4f", 0.4304, 0.4304, 0]]}}, "values": {"formation_energy_eV_per_atom": -0.183, "energy_above_hull_meV_per_atom": 44, "cohesive_energy_eV_per_atom": 2.24, "band_gap_eV": 0.0, "states_at_fermi_level_per_eV_per_atom": 0.81, "unenhanced_sommerfeld_coefficient_mJ_per_K2_per_mol_of_atoms": 1.92, "density_g_per_cm3": 2.86, "volume_Å3_per_atom": 43.22, "magnetic_order": "ferrimagnetic", "kind_of_order_is_decided_in_this_method": false, "net_moment_μB_per_formula_unit": 0.04, "dimensions_of_bonding": 3, "is_polar": false, "nearest_neighbours_Å": {"Ga–Ga": 2.6, "Ca–Ga": 3.27, "Sr–Ga": 3.41}, "neighbours": {"Sr1": "4 Ga at 3.41 Å, 2 Ca at 4.02 Å and 5 Sr (1 at 4.03 and 4 at 4.06 Å)", "Sr2": "1 Ga at 3.46 Å, 3 Ca (2 at 3.83 and 1 at 4.33 Å) and 6 Sr (2 at 4.06 and 4 at 4.16 Å)", "Ca": "2 Ga at 3.27 Å (96° apart) and 8 Sr (4 at 3.83, 2 at 4.02 and 2 at 4.33 Å)", "Ga": "1 Ga at 2.60 Å, 2 Ca at 3.27 Å and 6 Sr (4 at 3.41 and 2 at 3.46 Å)"}, "lowest_mixture_of_other_formulas": [{"formula": "Sr", "share_of_atoms": 0.461}, {"formula": "Ca28Ga11", "space_group": "Imm2", "share_of_atoms": 0.279, "formation_energy_eV_per_atom": -0.362, "structure_is_from": "the Materials Project"}, {"formula": "Sr8Ga7", "space_group": "P2_13", "share_of_atoms": 0.26, "formation_energy_eV_per_atom": -0.481, "structure_is_from": "the Materials Project"}], "energy_above_that_mixture_meV_per_atom": 44}, "notes_on_the_results": {"notes": ["The magnetic order is undecided, since the lowest states are too close to rank with confidence. DFT often gives a metal weak moments that the real one lacks, so this one's may not be real.", "In its magnetic order, a distortion strains the crystal by up to 0.3% and shifts atoms by up to 0.04 Å, which is averaged out in the structure that is given."]}, "run_times": {"relaxation_and_ground_state": ["The learned potential PET-MAD, first guess at the structure, which DFT may not use (20 atoms): 11 s on 4 vCPUs (AMD EPYC).", "r²SCAN single point, 2 runs (20 atoms): 31 s (63 k-points, light settings) and 3.0 min (12 k-points, spin-polarised) on 4 vCPUs (Intel Xeon).", "r²SCAN single point, 9 runs (spin-polarised, light settings): from 17 s (20 atoms, 40 k-points) to 5.2 min (20 atoms, 63 k-points) on 16 vCPUs, summing to 18 min.", "r²SCAN relaxation, 8 runs: from 33 s (20 atoms, 108 k-points, 3 steps) to 7.6 min (20 atoms, 108 k-points, spin-polarised, 4 steps) on 16 vCPUs, summing to 25 min.", "r²SCAN single point with band energies (20 atoms, 108 k-points, bands at 87 k-points, spin-polarised): 9.8 min on 16 vCPUs (Intel Xeon).", "Together these used 14 vCPU-hours."]}}